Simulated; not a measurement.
{"formula": "Mg2MnAu8", "space_group": "C2/m", "property": "Mössbauer parameters", "of": {"nucleus": "197Au"}, "method": {"name": "r²SCAN", "program": "dft", "known_error": "Those of linear gold(I) were 11 to 38% too small, and those of square-planar gold(III) up to 1.9 mm/s off, most of all where the measured one is near zero. These runs use the DFT code's usual PAW data, as the ground state did."}, "notes": ["The hyperfine field rests on the calculated magnetic order, leaves out its orbital and dipolar parts, which can be as large, and isn't given as a value. It has hardly been tested at this nucleus, and may be several times off.", "Spin–orbit coupling is left out, which can move the gradients at and beside Au. In our tests it moved some heavy elements' by next to nothing, and Bi's in Bi₂Se₃ by over half.", "The gradients are those of the magnetic state, whose order, uneven filling of the orbitals or slight distortion can give a site a gradient or an asymmetry that the structure's symmetry forbids.", "Where the asymmetry is near 1, the signs and Vzz's axis say little.", "The remaining notes are on the crystal's structure and ground state.", "r²SCAN can give a metal moments that are too large, or that the real one lacks, and can choose the wrong order."], "caution": "Some of these results are doubtful; see the notes after them.", "structure": {"cell": {"a": 14.681, "b": 4.109, "c": 6.571, "beta": 107.03}, "sites": [["Mg", "4i", 0.2792, 0, 0.3467], ["Mn", "2a", 0, 0, 0], ["Au", "4i", 0.099, 0, 0.4477], ["Au", "4i", 0.1773, 0, 0.9086], ["Au", "4i", 0.3582, 0, 0.8098], ["Au", "4i", 0.4592, 0, 0.2693]], "relaxed_in": "r²SCAN", "starting_structure": "a calculated one from the Alexandria database"}, "values": {"sites": {"Au1": {"isomer_shift_mm_per_s": null, "quadrupole_splitting_mm_per_s": 0.95, "Vzz_1e21_V_per_m2": 8.82, "asymmetry": 0.28, "Vzz_axis": "at 53° to its shortest bond (to Mg)", "contact_hyperfine_field_T": null}, "Au2": {"isomer_shift_mm_per_s": null, "quadrupole_splitting_mm_per_s": 0.21, "Vzz_1e21_V_per_m2": 1.72, "asymmetry": 0.98, "contact_hyperfine_field_T": null}, "Au3": {"isomer_shift_mm_per_s": null, "quadrupole_splitting_mm_per_s": 1.38, "Vzz_1e21_V_per_m2": 11.3, "asymmetry": 0.99, "contact_hyperfine_field_T": null}, "Au4": {"isomer_shift_mm_per_s": null, "quadrupole_splitting_mm_per_s": -0.53, "Vzz_1e21_V_per_m2": -4.46, "asymmetry": 0.88, "Vzz_axis": "at 49° to its shortest bond (to Mg)", "contact_hyperfine_field_T": null}}}, "ground_state": {"method": "r²SCAN", "program": "dft", "energy_above_hull_meV_per_atom": 31, "magnetic_order": "ferromagnetic", "kind_of_order_is_decided_in_this_method": false}, "notes_on_the_results": {"notes": ["The parameters are for atoms at rest. Velocities are for the γ ray of 77.3 keV. The splitting has the sign of eQVzz, for the ground level's tabulated quadrupole moment Q of +547 mb (Stone, IAEA, INDC(NDS)-0833, 2021). A site's number counts its element's sites in the structure's order.", "At Au1 the isomer shift comes out as +1.70 mm/s.", "At Au1 the calculation gives a contact hyperfine field of −17.9 T, counted as positive along the crystal's net spin moment.", "At Au2 the isomer shift comes out as +1.31 mm/s.", "At Au2, a coarser mesh of k-points changes the quadrupole splitting by 0.01 mm/s.", "At Au2 the asymmetry is so near 1 that the quadrupole splitting and Vzz have no sign.", "At Au2 the calculation gives a contact hyperfine field of −35.1 T, counted as positive along the crystal's net spin moment.", "At Au3 the isomer shift comes out as +1.66 mm/s.", "At Au3 the asymmetry is so near 1 that the quadrupole splitting and Vzz have no sign.", "At Au3 the calculation gives a contact hyperfine field of −37.4 T, counted as positive along the crystal's net spin moment.", "At Au4 the isomer shift comes out as +0.99 mm/s.", "At Au4 the calculation gives a contact hyperfine field of −55.8 T, counted as positive along the crystal's net spin moment.", "By Löwdin's projections in the DFT code, Au1's d orbitals hold 9.79 electrons, and dxy + dx²−y² − (dxz + dyz)/2 − dz² is −0.01, with z along the axis of Vzz; Au3's d orbitals hold 9.78 electrons, and dxy + dx²−y² − (dxz + dyz)/2 − dz² is −0.01, with z along the axis of Vzz; Au4's d orbitals hold 9.77 electrons, and dxy + dx²−y² − (dxz + dyz)/2 − dz² is 0.00, with z along the axis of Vzz. These counts move charge from anions to cations, so they compare only between sites with like neighbours, and to about 0.03 electron. A positive imbalance makes Vzz more positive, but uneven p orbitals, which aren't counted, often outweigh it.", "The isomer shift is against a source in Pt, from the density at the nucleus by a straight line that is fitted to the measured shifts of 12 sites. It misses those by nearly a fifth of their range, so the shift isn't given as a value.", "The remaining notes are on the crystal's structure and ground state.", "The crystal's relaxation began in space group Immm with 11 atoms in the primitive cell, and didn't keep that symmetry.", "The magnetic order is undecided, since an order that lay near or below parallel spins in rougher runs has no final run on this structure."]}, "run_times": {"this_property": ["r²SCAN single point with electric field gradients (22 atoms, 540 k-points, spin-polarised): 11 min on 16 vCPUs (Intel Xeon).", "r²SCAN single point with electric field gradients on a coarser k-mesh as a check (22 atoms, 240 k-points, spin-polarised): 3.6 min on 16 vCPUs (Intel Xeon).", "r²SCAN single point (22 atoms, 288 k-points, spin-polarised): 4.5 min on 16 vCPUs (Intel Xeon).", "Together these used 5.1 vCPU-hours."]}}